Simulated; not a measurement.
{"formula": "C12H16CaK2N12O16", "space_group": "C2/m", "property": "point defect", "of": {"defect": "Li on Ca's site"}, "method": {"name": "HSE06 supercell at one k-point, with the atoms held where r²SCAN+rVV10 left them after a search in PBEsol, and corrected for its size", "program": "VASP 6.6.1, with our DFT code for the band gap and the permittivities, and pydefect 0.10.1 for the correction", "known_error": "Only two deep acceptors' levels were checked, which were 0.06 and 0.13 eV deeper than measured; it binds localised holes less deeply than our study in r²SCAN, by up to 2 eV in the widest gaps."}, "notes": ["Charges from +1 to −1 were calculated, in a supercell of 118 atoms whose images lie 10.5 Å apart. There, at one mean-value k-point, away from Γ, VASP relaxed eight defect structures with PBEsol, and then, with r²SCAN+rVV10, the best at each charge that the defect held. A relaxation stops, often at its first step in the second functional, once it is predicted to gain under 4 meV more in the first or 8 meV in the second, and that gain is counted. One that runs out of steps may have up to 50 meV left. The size correction (after Kumagai and Oba) uses a static permittivity of 4.0 to 9.0 by axis.", "Only the nearest neighbours are listed, so longer bonds may be left out.", "The remaining notes are on the crystal's structure and ground state.", "The gap in r²SCAN+rVV10 is typically 20 to 30% too narrow, by our tests."], "caution": "Some of these results are doubtful; see the notes after them.", "structure": {"cell": {"a": 10.487, "b": 16.267, "c": 6.841, "beta": 97.97}, "sites": [["K", "4i", 0.3602, 0, 0.2213], ["Ca", "2a", 0, 0, 0], ["C", "4g", 0, 0.3208, 0], ["C", "4h", 0, 0.3141, 0.5], ["C", "8j", 0.1024, 0.1832, 0.5909], ["C", "8j", 0.1032, 0.1901, 0.0906], ["O", "4g", 0, 0.3962, 0], ["O", "4h", 0, 0.3894, 0.5], ["O", "4i", 0.1058, 0, 0.3318], ["O", "4i", 0.1923, 0, 0.8579], ["O", "8j", 0.1997, 0.1476, 0.676], ["O", "8j", 0.1999, 0.1538, 0.1748], ["N", "4g", 0, 0.1489, 0], ["N", "4h", 0, 0.1414, 0.5], ["N", "8j", 0.1009, 0.2681, 0.59], ["N", "8j", 0.1005, 0.2751, 0.0911], ["H", "8j", 0.0753, 0.0482, 0.398], ["H", "8j", 0.1787, 0.2986, 0.6681], ["H", "8j", 0.1776, 0.306, 0.1687], ["H", "8j", 0.2018, 0.0487, 0.7766]], "relaxed_in": "r²SCAN+rVV10", "starting_structure": "a measured one from the Crystallography Open Database"}, "values": {"host_band_gap_eV": 6.2, "stable_charges": [0, -1], "further_charges_may_be_stable": true, "transition_levels": [{"charges": "0/-1", "above_valence_band_eV": 0.83, "below_conduction_band_eV": 5.37}]}, "ground_state": {"method": "r²SCAN+rVV10", "program": "our DFT code", "energy_above_hull_meV_per_atom": 6, "magnetic_order": "none"}, "notes_on_the_results": {"notes": ["VASP then ran HSE06 on two of the defect's structures and on the perfect cell, with the atoms held. Those are the states that were stable in r²SCAN or might become so, and the hybrid hasn't tested any other charge. The valence-band top is the perfect cell's highest level, moved by r²SCAN's step from its k-point to the true top, and the gap of 6.2 eV is HSE06's by our DFT code.", "As the Fermi level rises through the gap, the defect's charge goes from 0 to −1. (0/−1) lies 0.83 eV above the valence-band top and 5.37 eV below the conduction-band bottom. No positive state was found to be stable in the gap (but no starting structure put a second hole into the first one's distortion).", "Counting from the valence-band top, the study from r²SCAN+rVV10's energies, in the same gap, has (0/−1) at 2.25 eV. That study's energy at a charge of 0 isn't plain r²SCAN's, whose self-interaction tends to spread a carrier. The trapped hole's energy is taken from its orbital, as calculated in the same structure without that carrier.", "At a charge of −1, it has 4 O at 2.13 to 2.23 Å, 2 N at 2.39 Å and 4 H at 2.65 Å, where Ca had 4 O at 2.36 to 2.38 Å, 2 N at 2.42 Å and 4 H at 2.84 Å. At a charge of 0, with one unpaired electron and 96% of the atoms' spin on two O, it has 4 O at 2.01 to 2.36 Å, 2 N at 2.32 Å and 4 H at 2.48 to 2.83 Å, where Ca had 4 O at 2.36 to 2.38 Å, 2 N at 2.42 Å and 4 H at 2.84 Å, and lies 0.3 Å off the site.", "With self-interaction taken out, the study in r²SCAN traps a hole 2.25 eV from the valence-band top, at a charge of 0. Methods can differ by half an eV or more on such a carrier, even on one structure.", "HSE06 often makes so wide a gap too narrow, by a few tenths of an eV or, in the widest, by over 2 eV, so levels may lie further from one edge or both than is given, and one just inside the true gap may be missed."]}, "run_times": {"this_property": ["Our DFT code, r²SCAN single point, 2 runs (59 atoms): 14 s (24 k-points) and 21 s (80 k-points) on 16 vCPUs (AMD EPYC).", "Our DFT code, r²SCAN single point with band energies, 3 runs (59 atoms): from 17 s (24 k-points, bands at 32 k-points) to 23 s (36 k-points, bands at 4 k-points) on 16 vCPUs, summing to 62 s.", "Our DFT code, HSE06 single point with band energies (59 atoms, 12 k-points, bands at 3 k-points): 5.1 min on 16 vCPUs (Intel Xeon).", "Our DFT code, r²SCAN DFPT Γ-point phonons, permittivity and Born charges with their ground state (59 atoms, 24 k-points, further k-points of its own for the field's response): 4.2 min on 16 vCPUs (Intel Xeon).", "pydefect, finite-size charge corrections, 15 runs: 2 to 5 s each on 4 vCPUs, summing to 45 s.", "Its runs, timed or not, include those on the perfect crystal, and the semilocal search for the defect's structures."]}}